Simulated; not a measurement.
{"formula": "MnInF5", "space_group": "Immm", "property": "lattice thermal conductivity", "of": {"temperature_K": 300}, "method": {"name": "harmonic phonons by finite displacements in r²SCAN+U", "program": "Our DFT code for the forces and phonopy 4.13 for the interpolation, with our own scripts for the force constants and sums", "known_error": "In our tests of r²SCAN, 11 of 136 crystals with a measured structure had an imaginary mode, and in 7 crystals whose lowest mode was at 20i to 73i cm⁻¹, VASP's lay within 9 cm⁻¹ of it."}, "notes": ["Its magnetic state has less symmetry than its space group, as has any distortion that comes with it, which can split modes, and where it makes two kinds of one named point, the softer is listed.", "Wavevectors q are in the reciprocal axes of the conventional cell.", "The remaining notes are on the crystal's structure and ground state.", "In our tests on five chlorides and bromides, the gap in r²SCAN with a U was up to 1.5 eV too narrow. We have tested no fluoride, whose gap may be several eV too narrow.", "r²SCAN+U can choose the wrong magnetic order, or give one to a crystal that really has none."], "caution": "Some of these results are doubtful; see the notes after them.", "values": {"conductivity_W_per_m_K": null}, "structure": {"cell": {"a": 4.033, "b": 6.655, "c": 8.089}, "sites": [["Mn", "2a", 0, 0, 0], ["In", "2c", 0.5, 0.5, 0], ["F", "2d", 0.5, 0, 0.5], ["F", "4h", 0, 0.3113, 0.5], ["F", "4i", 0, 0, 0.2436]], "relaxed_in": "r²SCAN+U (U = 1.7 eV on Mn)", "starting_structure": "a guess, made by putting other elements into a known structure and scaling its cell"}, "ground_state": {"method": "r²SCAN+U", "program": "our DFT code", "energy_above_hull_meV_per_atom": 82, "magnetic_order": "antiferromagnetic"}, "notes_on_the_results": {"notes": ["No conductivity was calculated, since the Boltzmann equation needs every phonon to be real.", "There are imaginary modes at 6 of the 6 wavevectors that were calculated. The lowest calculated mode is 126i cm⁻¹ at q = (1/2, 0, 1/2). It has 97% of its kinetic energy on F. F moves furthest. So the crystal would distort at 0 K, unless zero-point motion prevents it. Heat can make such a structure stable, which harmonic phonons can't show.", "The remaining notes are on the crystal's structure and ground state.", "Another structure of this formula, one built by analogy in space group Cmcm, lies 9 meV per atom below the crystal."]}, "run_times": {"this_property": ["Our DFT code, r²SCAN+U single point (14 atoms, 64 k-points, spin-polarised): 15 s on 4 vCPUs (AMD EPYC).", "Our DFT code, r²SCAN+U single point, 70 runs (spin-polarised): from 7 s (14 atoms, 64 k-points) to 27 s (28 atoms, 32 k-points) on 16 vCPUs, summing to 19 min.", "Our DFT code, PBEsol+U single point (14 atoms, 45 k-points, spin-polarised): 7 s on 4 vCPUs (AMD EPYC).", "Our DFT code, PBEsol+U single point (14 atoms, 192 k-points, spin-polarised): 9 s on 16 vCPUs (AMD EPYC).", "Our DFT code, PBEsol+U relaxation (14 atoms, 45 k-points, spin-polarised, 9 steps): 9 s on 16 vCPUs (AMD EPYC).", "Our DFT code, PBEsol+U single point with band energies, 2 runs (14 atoms, 192 k-points, spin-polarised): 8 s (bands at 5 k-points) and 15 s (bands at 106 k-points) on 16 vCPUs (AMD EPYC).", "Our DFT code, PBEsol+U DFPT permittivity and Born charges with their ground state (14 atoms, 64 k-points, further k-points of its own for the field's response, spin-polarised): 30 s on 16 vCPUs (AMD EPYC).", "phonopy, phonon spectrum and thermal properties from given force constants (7 atoms): 3 s on 4 vCPUs (Intel Xeon).", "phonopy, phonon density of states from given force constants (7 atoms): 2 s on 4 vCPUs (Intel Xeon).", "Together these used 5.3 vCPU-hours."]}}